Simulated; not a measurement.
{"molecule": "WF3Cl3", "what": "The cross section and rate for the ionisation of trichlorotrifluorotungsten by electrons, with its polarisability, in the gas", "formula": "Cl3F3W", "about": "Each species is calculated as one molecule in vacuum, in its lowest form found. Molecules are chosen to fill series, and some have never been made.", "series": ["The ions of WFₙCl3, in the gas", "The ions of WF₆₋ₙClₙ, in the gas", "The ions of WF3Clₙ, in the gas"], "method": {"structure": "The lowest form found of the neutral, a singlet, from starts that the learned potential OrbMol-v2 proposed. It was relaxed in ωB97X-D3(BJ), in PySCF.", "cross_section": "The binary-encounter-Bethe (BEB) model of Kim and Rudd (Phys. Rev. A 50, 3954), a formula with no fitted constant, on the binding and kinetic energies of Hartree–Fock orbitals from PySCF 2.15.1. Those are in def2-TZVP. The level with the largest share (94%) of the orbital that ωB97X-D3(BJ)'s ion lacks is moved to ωB97M-V's vertical ionisation energy, as is any that lies above that, and the others keep Hartree–Fock's energies, which are often too deep. The rates depend strongly on those levels, so they're rougher than the peak. It's the total over all the ions that a collision gives, but leaves out excitation followed by autoionisation. Orbitals of like energies are listed together. Atoms beyond Ne have that basis uncontracted, and SBKJC core potentials, after Huo and Kim (Chem. Phys. Lett. 319, 576). Ionisation from those cores is left out.", "on_G₀W₀'s_levels": "The same sum, on ωB97X-D3(BJ)'s orbitals in that basis, with their binding energies from PySCF's G₀W₀ (density-fitted, by analytic continuation), and with no level moved. Each estimates a band of the photoelectron spectrum, without spin–orbit coupling, though beyond about 20 eV a real band often breaks up into satellites. Levels that DFT puts deeper than 40 eV only keep DFT's energies, and are marked so. A level's make-up is Löwdin's, in the free atoms' orbitals.", "dipole_and_polarisability": "ωB97M-V without its VV10 term, in PySCF, with all electrons in x2c-TZVPPall and diffuse functions. The polarisability is the electronic part alone, from the dipole in small static fields."}, "checks_against_measurements": ["On 1 measured peak cross section of a transition metal's compound, BEB on Hartree–Fock's levels is off by 0.30 Å² (2.0%), but that is too few to judge. BEB on G₀W₀'s levels is off by 9.7%.", "The rates, and the cross sections away from the peak, aren't checked.", "On 23 measured first photoelectron bands of transition metals' compounds (mostly closed shells), G₀W₀ is off by a mean of 0.25 eV (2.6%) and at most 0.7 eV, which passes the limit of 5% that was set beforehand. Their deeper levels aren't checked.", "On 16 measured polarisabilities (of hydrides, halides, three metallocenes and OsO4), ωB97M-V is off by a mean of 0.31 Å³ (3.6%), which passes the limit of 6% that was set beforehand, as do its trends. It had no case like this one, so this counts as unchecked."], "vertical_ionisation_energy_eV": {"ωB97M-V": 11.82, "PBE0-D3(BJ)": 11.51, "r²SCAN-D4": 11.28, "B2GP-PLYP-D3(BJ)": 11.7, "CCSD(T)": 11.74}, "Hartree–Fock_orbitals_[binding_eV,kinetic_eV,electrons]": [[12.9, 26.5, 2, "moved to the ionisation energy"], [13.6, 25.2, 4], [14.0, 32.9, 4], [14.2, 27.5, 2], [15.6, 29.0, 2], [15.7, 37.1, 2], [17.7, 27.4, 2], [18.2, 87.9, 2], [19.0, 83.0, 6], [19.6, 72.3, 2], [20.2, 70.4, 2], [20.8, 72.4, 4], [22.1, 78.2, 2], [30.6, 16.4, 4], [31.2, 15.3, 2], [43.6, 107.7, 4], [44.7, 103.3, 2], [61.4, 50.8, 6], [102.1, 37.3, 2], [716.9, 1013.4, 6]], "BEB_cross_section_Å²": {"12 eV": 0.0173, "15 eV": 0.661, "20 eV": 3.15, "30 eV": 7.82, "50 eV": 12.4, "70 eV": 13.8, "100 eV": 14.1, "200 eV": 11.9, "500 eV": 7.39, "1000 eV": 4.59}, "its_peak": {"eV": 90, "Å²": 14.1}, "BEB_rate_coefficient_for_Maxwellian_electrons_m³_per_s": {"kT = 2 eV": {"value": 9.9e-17, "with_the_methods'_highest_and_lowest_ionisation_energies": [9.9e-17, 1.1e-16]}, "kT = 3 eV": {"value": 1.2e-15, "with_the_methods'_highest_and_lowest_ionisation_energies": [1.2e-15, 1.3e-15]}, "kT = 5 eV": {"value": 1.1e-14, "with_the_methods'_highest_and_lowest_ionisation_energies": [1.1e-14, 1.2e-14]}, "kT = 10 eV": {"value": 7.5e-14, "with_the_methods'_highest_and_lowest_ionisation_energies": [7.5e-14, 7.7e-14]}}, "on_G₀W₀'s_levels": {"G₀W₀_levels_[binding_eV,kinetic_eV,electrons,make-up]": [[11.9, 27.3, 2, "98% Cl 3p"], [12.5, 26.4, 4, "96% Cl 3p"], [12.6, 39.6, 2, "76% Cl 3p"], [12.9, 30.9, 2, "88% Cl 3p"], [13.0, 36.6, 2, "84% Cl 3p"], [14.0, 39.4, 2, "67% Cl 3p, 24% F 2p"], [14.2, 44.4, 2, "67% Cl 3p, 25% F 2p"], [15.2, 89.1, 2, "97% F 2p"], [15.8, 31.5, 2, "62% Cl 3p"], [16.0, 76.8, 4, "87% F 2p"], [16.2, 88.9, 2, "94% F 2p"], [16.7, 63.1, 2, "64% F 2p, 23% W 5d"], [17.3, 64.4, 2, "65% F 2p, 27% W 5d"], [17.7, 69.1, 4, "70% F 2p"], [18.7, 78.9, 2, "75% F 2p"], [25.7, 16.5, 4, "93% Cl 3s"], [26.2, 15.5, 2, "81% Cl 3s"], [36.8, 109.2, 4, "93% F 2s"], [37.6, 104.0, 2, "83% F 2s"], [54.7, 50.5, 6, "97% W 5p", "DFT's"], [90.7, 37.6, 2, "98% W 5s", "DFT's"], [675.1, 1012.9, 6, "100% F 1s", "DFT's"]], "BEB_cross_section_Å²": {"12 eV": 0.0132, "15 eV": 1.28, "20 eV": 4.76, "30 eV": 10.3, "50 eV": 15.3, "70 eV": 16.8, "100 eV": 16.9, "200 eV": 14.1, "500 eV": 8.62, "1000 eV": 5.32}, "its_peak": {"eV": 85, "Å²": 17.0}, "BEB_rate_coefficient_for_Maxwellian_electrons_m³_per_s": {"kT = 2 eV": 1.7e-16, "kT = 3 eV": 1.9e-15, "kT = 5 eV": 1.6e-14, "kT = 10 eV": 9.9e-14}, "agreement": "Its first level, at 11.86 eV, is within 1% of ωB97M-V's vertical ionisation energy. Its peak is 20% above that on Hartree–Fock's levels, and its rate at kT = 3 eV is 57% above theirs."}, "in_ωB97M-V": {"dipole_moment_D": 0.79, "mean_polarisability_Å³": 14.1}, "atoms_in_ωB97X-D3(BJ)_Å": "W 0.000 0.000 0.000; F -0.522 -0.150 1.756; F 0.530 0.080 -1.758; F 0.303 -1.822 -0.029; Cl 2.154 0.284 0.661; Cl -2.134 -0.398 -0.665; Cl -0.363 2.230 0.036", "run_times": ["ωB97X-D3(BJ) relaxations of a neutral species, with its vibrations, and its single points in four functionals and with spin–orbit coupling, and its ions at that structure, its Hartree–Fock orbitals and its dipole in small fields, in PySCF (7 atoms): 1,155 s on 8 vCPUs (AMD EPYC).", "ωB97X-D3(BJ) single points of a neutral and its cation, with the neutral's Hartree–Fock orbitals and G0W0 levels, in PySCF (7 atoms): 111 s on 8 vCPUs (Intel Xeon)."]}